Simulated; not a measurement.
{"formula": "Rb3(B12H12)Cl", "space_group": "R-3m", "property": "Seebeck coefficient against doping and temperature", "of": {"carriers": "electrons"}, "method": {"name": "Boltzmann equation at a constant relaxation time, on r²SCAN's bands with spin–orbit coupling", "program": "The DFT code and BoltzTraP2 26.3.1", "known_error": "In our only tests with gaps over 1 eV in r²SCAN, on three oxides and TiCoSb, whose gaps reach 2.2 eV, it fell short of all 14 measured coefficients, typically by a third."}, "notes": ["BoltzTraP2 interpolated the bands from 85 k-points that symmetry leaves distinct, and misses further points near the edges by about 1 meV.", "Each mass is that of one parabolic band with as many electrons and the same conductivity or Seebeck coefficient.", "The values without an axis are for grains of all orientations side by side.", "While one sign of carrier conducts, the coefficient depends on how the relaxation time changes with energy, and not on its length. The second set of values has scattering in proportion to the density of states, which in doped crystals missed measurements by more, nearly always falling short, and sometimes had the wrong sign.", "Doping only moves the Fermi level in the static crystal's bands, which is crude at 10²¹ per cm³. Phonon drag and polarons are left out, and whether the crystal can be so doped or so heated isn't calculated.", "The remaining notes are on the crystal's structure and ground state.", "The gap in r²SCAN is typically 20 to 30% too narrow, by our tests."], "caution": "Some of these results are doubtful; see the notes after them.", "structure": {"cell": {"a": 10.07, "c": 11.329}, "sites": [["Rb", "9d", 0.5, 0, 0.5], ["B", "18h", 0.0586, 0.9414, 0.3817], ["B", "18h", 0.095, 0.905, 0.5282], ["H", "18h", 0.1, 0.9, 0.2979], ["H", "18h", 0.1623, 0.8377, 0.5498], ["Cl", "3a", 0, 0, 0]], "relaxed_in": "r²SCAN", "starting_structure": "a calculated one from the Materials Project"}, "values": {"net_doping_per_cm3": [1e+18, 1e+19, 1e+20, 1e+21], "seebeck_coefficient_microvolt_per_K": {"300 K": [-390, -201, -62, null], "600 K": [-482, -287, -117, null], "900 K": [-541, -345, -168, null]}, "seebeck_coefficient_with_scattering_by_density_of_states_microvolt_per_K": {"300 K": [-341, -158, -39, null], "600 K": [-431, -238, -74, null], "900 K": [-480, -284, -104, null]}, "seebeck_coefficient_by_axis_microvolt_per_K": {"a": {"300 K": [-391, -201, -63, null], "600 K": [-482, -287, -118, null], "900 K": [-541, -345, -167, null]}, "c": {"300 K": [-390, -201, -61, null], "600 K": [-481, -286, -117, null], "900 K": [-541, -345, -168, null]}}, "conductivity_over_relaxation_time_1e18_per_ohm_m_s": {"300 K": [0.062, 0.61, 5.9, null], "600 K": [0.06, 0.6, 5.7, null], "900 K": [0.058, 0.57, 5.5, null]}, "conductivity_over_relaxation_time_by_axis_1e18_per_ohm_m_s": {"a": {"300 K": [0.064, 0.64, 6.2, null], "600 K": [0.063, 0.63, 6.0, null], "900 K": [0.06, 0.6, 5.8, null]}, "c": {"300 K": [0.056, 0.56, 5.3, null], "600 K": [0.054, 0.54, 5.2, null], "900 K": [0.052, 0.52, 5.0, null]}}, "fermi_level_above_the_conduction_band_bottom_eV": {"300 K": [-0.05, 0.02, 0.17, null], "600 K": [-0.16, -0.03, 0.15, null], "900 K": [-0.29, -0.1, 0.12, null]}, "conductivity_mass_in_electron_masses": {"300 K": [0.46, 0.46, 0.48, null], "600 K": [0.47, 0.47, 0.49, null], "900 K": [0.49, 0.49, 0.51, null]}, "seebeck_mass_in_electron_masses": {"300 K": [0.45, 0.45, 0.46, null], "600 K": [0.46, 0.46, 0.47, null], "900 K": [0.48, 0.49, 0.52, null]}, "highest_power_factor_over_relaxation_time_1e10_W_per_m_K2_s": {"300 K": 3.7, "600 K": 13, "900 K": 24}, "doping_at_that_power_factor_per_cm3": {"300 K": 7e+20, "600 K": 8e+20, "900 K": 8e+20}, "seebeck_coefficient_at_that_power_factor_microvolt_per_K": {"300 K": -33, "600 K": -60, "900 K": -83}, "with_a_coefficient_of_at_least_100_microvolt_per_K": {"highest_power_factor_over_relaxation_time_1e10_W_per_m_K2_s": {"300 K": 2.8, "600 K": 7.9, "900 K": 22}, "doping_at_that_power_factor_per_cm3": {"300 K": 3e+19, "600 K": 9e+19, "900 K": 4e+20}, "seebeck_coefficient_at_that_power_factor_microvolt_per_K": {"300 K": -130, "600 K": -126, "900 K": -101}}, "gap_of_these_bands_eV": 5.64}, "ground_state": {"method": "r²SCAN", "program": "dft", "energy_above_hull_meV_per_atom": 0, "magnetic_order": "none"}, "notes_on_the_results": {"notes": ["The bands have a gap of 5.64 eV, against a gap of 5.65 eV without spin–orbit coupling.", "Within 0.3 eV of their bottom, the conduction bands have minima at Γ (one valley).", "A null Seebeck coefficient at one doping is where the Fermi level would lie over 0.5 eV beyond the gap, which wasn't calculated.", "The highest power factor is sought among the dopings of 10¹⁷ to 10²¹ per cm³ that give the coefficient the carriers' own sign, and leave the Fermi level within 0.5 eV of the gap. At 300 and 600 K it is still rising at one of those limits. At 300, 600 and 900 K its coefficient is under 100 μV/K in size, so the carriers' own conduction of heat would leave a poor thermoelectric."]}, "run_times": {"this_property": ["r²SCAN+SOC single point with band energies, 3 runs (28 atoms, 32 k-points): from 13 s (bands at 22 k-points) to 28 s (bands at 76 k-points) on 16 vCPUs (Intel Xeon), summing to 55 s.", "BoltzTraP2, band interpolation and Boltzmann transport (28 atoms, 16 bands, 85 irreducible k-points): 6 s on 4 vCPUs (Intel Xeon).", "BoltzTraP2, band interpolation and search for valleys (28 atoms, 16 bands, 85 irreducible k-points): 3 s on 4 vCPUs (Intel Xeon).", "Together these used 15 vCPU-minutes."]}}